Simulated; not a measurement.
{"formula": "CsDyS2", "space_group": "P6_3/mmc", "property": "Seebeck coefficient against doping and temperature", "of": {"carriers": "holes"}, "method": {"name": "Boltzmann equation at a constant relaxation time, on HSE06's bands without spin–orbit coupling, as our own script fitted them to its levels and r²SCAN's", "program": "Our DFT code and BoltzTraP2 26.3.1", "known_error": "In our only tests with gaps over 1 eV in r²SCAN, on three oxides and TiCoSb, whose gaps reach 2.2 eV, it fell short of all 14 measured coefficients, typically by a third. Those tests were with spin–orbit coupling. Our checks add no k-points between the lines that a note describes, so a value can occasionally be off by several times what they show, above all where many bands cross near an edge, as in a supercell."}, "notes": ["Each mass is that of one parabolic band with as many holes and the same conductivity or Seebeck coefficient.", "The values without an axis are for grains of all orientations side by side.", "While one sign of carrier conducts, the coefficient depends on how the relaxation time changes with energy, and not on its length. The second set of values has scattering in proportion to the density of states, which in doped crystals missed measurements by more, nearly always falling short, and sometimes had the wrong sign.", "Doping only moves the Fermi level in the static crystal's bands, which is crude at 10²¹ per cm³. Phonon drag and polarons are left out, and whether the crystal can be so doped or so heated isn't calculated.", "The remaining notes are on the crystal's structure and ground state.", "Dy is calculated as trivalent, with its 4f electrons held in the core, so their moment and levels are left out. Its PAW file is pslibrary's, regenerated with an added f projector that was set by agreement with VASP.", "The gap in r²SCAN+rVV10 is usually too narrow, but the 4f levels that are left out, above all Pr's and Tb's, can really lie inside a wide gap, and make the real one narrower still."], "caution": "Some of these results are doubtful; see the notes after them.", "structure": {"cell": {"a": 4.051, "c": 16.008}, "sites": [["Cs", "2c", "1/3", "2/3", 0.25], ["Dy", "2a", 0, 0, 0], ["S", "4f", "1/3", "2/3", 0.5916]], "relaxed_in": "r²SCAN+rVV10", "starting_structure": "a calculated one from the Materials Project"}, "values": {"net_doping_per_cm3": [1e+18, 1e+19, 1e+20, 1e+21], "seebeck_coefficient_microvolt_per_K": {"300 K": [623, 425, 228, 67], "600 K": [701, 503, 306, 128], "900 K": [756, 557, 360, 176]}, "seebeck_coefficient_with_scattering_by_density_of_states_microvolt_per_K": {"300 K": [597, 399, 200, 29], "600 K": [659, 460, 263, 80], "900 K": [706, 507, 310, 124]}, "seebeck_coefficient_by_axis_microvolt_per_K": {"a": {"300 K": [620, 422, 225, 63], "600 K": [696, 498, 301, 124], "900 K": [752, 554, 357, 174]}, "c": {"300 K": [null, null, null, null], "600 K": [null, null, null, null], "900 K": [null, null, null, null]}}, "conductivity_over_relaxation_time_1e18_per_ohm_m_s": {"300 K": [0.024, 0.24, 2.3, 18], "600 K": [0.019, 0.19, 1.9, 16], "900 K": [0.016, 0.16, 1.6, 14]}, "conductivity_over_relaxation_time_by_axis_1e18_per_ohm_m_s": {"a": {"300 K": [0.034, 0.34, 3.4, 25], "600 K": [0.027, 0.27, 2.7, 22], "900 K": [0.022, 0.22, 2.2, 19]}, "c": {"300 K": [null, null, null, null], "600 K": [null, null, null, null], "900 K": [null, null, null, null]}}, "fermi_level_below_the_valence_band_top_eV": {"300 K": [-0.13, -0.07, -0.01, 0.11], "600 K": [-0.31, -0.19, -0.07, 0.09], "900 K": [-0.52, -0.34, -0.16, 0.05]}, "conductivity_mass_in_electron_masses": {"300 K": [1.2, 1.2, 1.2, 1.6], "600 K": [1.5, 1.5, 1.5, 1.8], "900 K": [1.7, 1.8, 1.8, 2.0]}, "seebeck_mass_in_electron_masses": {"300 K": [2.7, 2.7, 2.6, 2.3], "600 K": [2.5, 2.5, 2.5, 2.5], "900 K": [2.5, 2.5, 2.5, 2.6]}, "highest_power_factor_over_relaxation_time_1e10_W_per_m_K2_s": {"300 K": 13, "600 K": 27, "900 K": 44}, "doping_at_that_power_factor_per_cm3": {"300 K": 2e+20, "600 K": 6e+20, "900 K": 1e+21}, "seebeck_coefficient_at_that_power_factor_microvolt_per_K": {"300 K": 171, "600 K": 162, "900 K": 176}, "gap_of_these_bands_eV": 3.07}, "ground_state": {"method": "r²SCAN+rVV10", "program": "our DFT code", "energy_above_hull_meV_per_atom": 0, "magnetic_order_without_4f_moments": "none"}, "notes_on_the_results": {"notes": ["The bands are r²SCAN's, corrected by a fit to HSE06's own levels at 58 k-points. Near the edges the fit misses a point that is left out of it by about 1 meV, on average.", "The bands have a gap of 3.07 eV, against a gap of 2.53 eV in r²SCAN. The 4f electrons of Dy are held in the core. That leaves out their moments, which would scatter the carriers, and their levels, which may lie in the gap and trap them.", "These bands leave out spin–orbit coupling, which our DFT code can't give with the PAW files that we made to hold 4f in the core. It would change the coefficient wherever it splits or moves a band's edge. In VASP's r²SCAN, the bands have a gap of 2.49 eV with it, and a gap of 2.55 eV without.", "The sums count the calculated bands' states within 1.2 eV of the band edges, with BoltzTraP2's limit on the Fermi function's argument (fd._FD_XMAX) set to 60. For the second set, our script finds the mean squared velocity at each energy in bins of 0.005 meV, on up to eight randomly shifted k-meshes.", "BoltzTraP2 interpolated the bands from 165 k-points that symmetry leaves distinct, and misses further points near the edges by about 6 meV. The crystal's lattice planes lie up to 16.0 Å apart, so each k-point near a band edge was put on a line of 12 across the zone, at right angles to those planes. As a check, the sums were repeated with lines of half as many, and with a Fourier series that is smoother from one line to the next, each time with other random shifts. That changes the given tables of Seebeck coefficients and conductivities by 5% or less, with a coefficient's size taken as at least 86 μV/K and at most 500. Any that it changes by over 5%, or doesn't give, is null, as is an axis's coefficient wherever its conductivity is. So is any mass or power factor that rests on one, or itself changes by over 10%, or whose best doping isn't settled.", "The highest power factor is sought among the dopings of 10¹⁷ to 10²¹ per cm³ that give the coefficient the carriers' own sign, and leave the Fermi level within 0.5 eV of the gap. At 900 K it is still rising at one of those limits."]}, "run_times": {"this_property": ["Our DFT code, r²SCAN single point, 2 runs (8 atoms): 6 s (72 k-points) and 8 s (243 k-points) on 4 vCPUs (Intel Xeon).", "Our DFT code, r²SCAN single point with band energies, 6 runs (8 atoms, 72 k-points): from 7 s (bands at 8 k-points) to 16 s (bands at 71 k-points) on 4 vCPUs (Intel Xeon), summing to 62 s.", "Gaussian-process model of a hybrid's correction to the bands, 3 runs: 1 to 2 s each on 4 vCPUs (AMD EPYC), summing to 5 s.", "Our DFT code, HSE06 single point with band energies, 2 runs (8 atoms, 50 k-points, light settings): 3.1 min (bands at 20 k-points) and 4.6 min (bands at 28 k-points) on 16 vCPUs (Intel Xeon).", "Our DFT code, r²SCAN single point with band energies (8 atoms, 72 k-points, bands at 104 k-points): 11 s on 16 vCPUs (Intel Xeon).", "BoltzTraP2, band interpolation and Boltzmann transport, 3 runs (8 atoms, 8 bands): from 20 s to 21 s (both of those: 165 irreducible k-points) on 4 vCPUs (AMD EPYC), summing to 61 s.", "Together these used 2.3 vCPU-hours."]}}